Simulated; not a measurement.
{"formula": "GeSi3", "space_group": "P-4m2", "property": "a dopant's or impurity's charge states, levels and formation energy", "of": {"defect": "Sb on Ge's site"}, "series": ["Guests on Ge's site in GeSi3 (P-4m2)", "Sb on Ge's site in different crystals"], "results": {"r²SCAN": {"method": {"name": "r²SCAN supercell at one k-point, searched from several starting structures in PBEsol, corrected for its size, and set against HSE06's band edges, with the energies of the states that are stable or nearly so from a larger supercell of 96 atoms at four k-points", "program": "VASP 6.6.1 for the supercells and the alignment of the band edges, and our DFT code for the host's permittivities, gap in HSE06 and competing phases, with our own scripts for the search, the relaxations and the size correction", "known_error": "As it's run here, 16 levels of single donors were 0.12 eV from measured ones on average, or 39% of their mean depth. It gave no value for 4 more, which may be the harder ones. For impurities of all sorts it missed our pass mark in Ge, since it lacked over a fifth of the levels and it often mistook the change from one guest to another: 29 levels were 24% of the gap off on average, and mostly too high. The tests of the method as it's run here weren't blind: the calculation, and our rules for which values count, were refined after results on those cases had been seen, though nothing was fitted to them. With earlier builds and no larger supercell, a blind test missed our pass mark on 20 donors, whose depths were 0.15 eV from measured ones on average (75% of the mean depth). Formation energies were checked only for 8 interstitial 3d metals in Si, and were 0.43 eV (16%) from measured ones on average, and mostly too low.", "formation_energies": "They are VASP's, all lowered by 0.02 eV, which is our DFT code's difference from it on single points at a charge of +1, each with its own elements. That is because VASP's PAW files here are lighter."}, "values": {"host_band_gap_in_HSE06_eV": 0.92, "stable_charges": [1, 0], "further_charges_may_be_stable": true, "transition_levels": [{"charges": "+1/0", "rests_on": "a hydrogen-like model with r²SCAN's band mass", "above_valence_band_eV": 0.9, "below_conduction_band_eV": 0.03, "kind": "shallow donor"}], "formation_energy_with_fermi_level_at_valence_band_top_eV": {"+1": 0.2, "0": 1.09}, "formation_energy_with_fermi_level_in_mid_gap_eV": 0.66, "growth_for_these_energies": {"favours_the_defect": "most", "chemical_potentials_from_elements_at_0_K_eV": {"Sb": 0.0, "Ge": 0.0}, "in_equilibrium_with": ["the phases into which the crystal would decompose, in its place", "elemental Ge", "elemental Sb"]}}, "bader_charges": {"method": "Bader's partition of r²SCAN's density in our DFT code, on VASP's structures and spins, in units of e. They are usually much smaller than formal charges.", "doubt": "For this defect, or for many in silicon, our DFT code warned of the partition, or left some electrons in basins without a nucleus. So all these charges may be far off.", "by_the_cell's_charge": {"+1": {"guest": -0.38, "atom_that_it_replaces": -0.37, "nearest_neighbours": [{"element": "Si", "count": 4, "mean_charge": 0.06, "in_the_perfect_crystal": 0.16}]}}}, "second_code": {"method": "Our DFT code repeated the stable states in r²SCAN as single points on VASP's structures and spins, with its own PAW files and its own energies of the elements. It then searched each for a lower electronic state, with the spin free and the atoms held. The structures, the band edges, any change in a larger supercell and any hydrogen-like estimate are taken from the first calculation, so those aren't checked.", "formation_energy_from_the_elements_in_mid_gap": {"VASP_eV": 0.68, "dft_eV": 0.66, "difference_as_percent": -2.5}, "search_by_charge": {"+1": "It found no state more than 0.05 eV lower."}}}, "HSE06": {"method": {"name": "HSE06 supercell at one k-point, with the atoms relaxed from where r²SCAN left them after a search in PBEsol, and corrected for its size, with r²SCAN's changes of energy in a larger supercell of 96 atoms at four k-points", "program": "Our DFT code, after the semilocal runs in VASP 6.6.1, with our own scripts for the search, the relaxations and the size correction", "known_error": "As it's run here, 19 levels of single donors were 0.10 eV from measured ones on average, or 32% of their mean depth. It gave no value for 1 more, which may be the harder ones. For impurities of all sorts it missed our pass mark in Ge, since it lacked over a fifth of the levels and it often mistook the change from one guest to another: 30 levels were 24% of the gap off on average, and mostly too high. The tests of the method as it's run here weren't blind: the calculation, and our rules for which values count, were refined after results on those cases had been seen, though nothing was fitted to them. With an earlier build of VASP, no larger supercell and the atoms held, a blind test missed our pass mark on 20 donors, whose depths were 0.13 eV from measured ones on average (59% of the mean depth)."}, "values": {"host_band_gap_eV": 0.91, "stable_charges": [1, 0], "further_charges_may_be_stable": true, "transition_levels": [{"charges": "+1/0", "rests_on": "a hydrogen-like model with r²SCAN's band mass", "above_valence_band_eV": 0.88, "below_conduction_band_eV": 0.03, "kind": "shallow donor"}]}}, "DD-RSH-CAM": {"method": {"name": "DD-RSH-CAM supercell at one k-point, with the atoms relaxed from where r²SCAN left them after a search in PBEsol, and corrected for its size, with r²SCAN's changes of energy in a larger supercell of 96 atoms at four k-points", "program": "Our DFT code, after the semilocal runs in VASP 6.6.1, with our own scripts for the search, the relaxations and the size correction", "known_error": "As it's run here, 20 levels of single donors were 0.15 eV from measured ones on average, or 50% of their mean depth, and mostly too deep. For impurities of all sorts it missed our pass mark in Ge, since it lacked over a fifth of the levels and it often mistook the change from one guest to another: 30 levels were 23% of the gap off on average, and mostly too high. The tests of the method as it's run here weren't blind: the calculation, and our rules for which values count, were refined after results on those cases had been seen, though nothing was fitted to them. With an earlier build of VASP, no larger supercell and the atoms held, a blind test missed our pass mark on 17 donors, whose depths were 0.19 eV from measured ones on average (79% of the mean depth)."}, "values": {"host_band_gap_eV": 0.86, "stable_charges": [1, 0], "further_charges_may_be_stable": true, "transition_levels": [{"charges": "+1/0", "rests_on": "a hydrogen-like model with r²SCAN's band mass", "above_valence_band_eV": 0.83, "below_conduction_band_eV": 0.03, "kind": "shallow donor"}]}}}, "agreement": "The functionals r²SCAN, HSE06 and DD-RSH-CAM agree that this defect can turn positive (a donor level), and that it is stable at a charge of +1 and 0. A level counts here however deep it is, and needn't dope the crystal. Further charges may be stable in each. The one level that can be compared is (+1/0): r²SCAN, HSE06 and DD-RSH-CAM make it shallow by the same hydrogen-like model, and differ by 1% of the gap. These results aren't independent: the hybrids start from r²SCAN's structures and spins, or from each other's, and try no other charge, and r²SCAN takes HSE06's band edges.", "formation_energy_from_the_elements_in_mid_gap": {"about": "The guest comes from its element at 0 K, and any atom that it replaces returns to its own, so no compound limits their chemical potentials. The Fermi level is in the middle of HSE06's gap, and each method has its own lowest charge there. The elements have r²SCAN's structures and magnetic orders in each method, but for weak moments and moves worth under 0.05 eV, and any change that r²SCAN found in a larger supercell is added in each. Unless it's noted otherwise, the r²SCAN and rev-vdW-DF2 values are VASP's, shifted by our DFT code's difference from it on single points in r²SCAN. The HSE06 value comes from the same code and supercells as its levels, with no dispersion forces. The rev-vdW-DF2 value comes from single points in VASP on r²SCAN's structures and spins, at each charge within 0.5 eV of the lowest in r²SCAN. HSE06's and rev-vdW-DF2's formation energies haven't been checked against measurements.", "r²SCAN": {"program": "VASP, shifted towards our DFT code", "charge": 1, "energy_eV": 0.66}, "HSE06": {"program": "our DFT code", "charge": 1, "energy_eV": 0.61, "by_charge_with_fermi_level_at_valence_band_top_eV": {"+1": 0.15}}, "rev-vdW-DF2": {"program": "VASP, shifted towards our DFT code", "charge": 1, "energy_eV": 0.8}, "agreement": {"on_the_sign": "they agree", "spread_eV": 0.19, "spread_as_percent_of_the_mean_size": 28}}, "explaining_quantities": {"about": "These are for the first supercell, and the charges that came out stable, except those whose energy is only an estimate. Each functional relaxes from the last one's structure, and stops once it's predicted to gain under 8 meV more (16 in r²SCAN, after its first step), so distances may be a few hundredths of an Å off its own minimum, or still the last one's. One k-point can split bonds that should be equal, by as much as 6% for a soft centre in a narrow gap, and so a splitting of that size doesn't show a real distortion. A guest's move off its site may be false too. Orbitals are Kohn–Sham ones at the supercell's one k-point, which misses the band edges, and count from that functional's own valence-band top with no correction for the cell's charge, so they aren't transition levels. The nearest atoms needn't all be bonded.", "host_band_edges_on_r²SCAN's_structure_with_the_mean_potentials_aligned": {"r²SCAN": {"valence_band_top_eV": 0.0, "conduction_band_bottom_eV": 0.57}, "HSE06": {"valence_band_top_eV": -0.23, "conduction_band_bottom_eV": 0.69}}, "host_static_permittivity_in_r²SCAN_principal_values": [12.4, 12.4, 12.4], "r²SCAN": {"moments_and_shares": "within VASP's atomic spheres", "nearest_atoms_of_the_replaced_atom_Å": {"Si": [2.39, 2.39, 2.4, 2.4]}, "by_charge": {"+1": {"no_atom_moved_in_this_functional": true, "nearest_atoms_Å": {"Si": [2.56, 2.56, 2.56, 2.56]}, "guest_off_its_site_Å": 0.01, "largest_move_of_a_host_atom_Å": 0.17, "the_cell's_moment_μB": 0, "highest_filled_orbital": {"eV": -0.3, "percent_on_the_guest": 2}, "lowest_empty_orbital": {"eV": 1.0, "percent_on_the_guest": 8}}}}, "HSE06": {"moments_and_shares": "Hirshfeld's and Voronoi's, in our DFT code", "nearest_atoms_of_the_replaced_atom_Å": {"Si": [2.39, 2.39, 2.4, 2.4]}, "by_charge": {"+1": {"no_atom_moved_in_this_functional": true, "nearest_atoms_Å": {"Si": [2.56, 2.56, 2.56, 2.56]}, "guest_off_its_site_Å": 0.01, "largest_move_of_a_host_atom_Å": 0.17, "the_cell's_moment_μB": 0, "highest_filled_orbital": {"eV": -0.34, "percent_on_the_guest": 2}, "lowest_empty_orbital": {"eV": 1.38, "percent_on_the_guest": 3}}}}, "DD-RSH-CAM": {"moments_and_shares": "Hirshfeld's and Voronoi's, in our DFT code", "nearest_atoms_of_the_replaced_atom_Å": {"Si": [2.39, 2.39, 2.4, 2.4]}, "by_charge": {"+1": {"no_atom_moved_in_this_functional": true, "nearest_atoms_Å": {"Si": [2.56, 2.56, 2.56, 2.56]}, "guest_off_its_site_Å": 0.01, "largest_move_of_a_host_atom_Å": 0.17, "the_cell's_moment_μB": 0, "highest_filled_orbital": {"eV": -0.33, "percent_on_the_guest": 2}, "lowest_empty_orbital": {"eV": 1.31, "percent_on_the_guest": 3}}}}}, "structure": {"host": {"relaxed_in": "r²SCAN", "relaxed_by": "our DFT code", "cell": {"a": 3.886, "c": 5.493}, "sites": [["Ge", "1a", 0, 0, 0], ["Si", "1c", 0.5, 0.5, 0.5], ["Si", "2g", 0, 0.5, 0.2549]], "starting_structure": "an ordered model of a disordered alloy, made by putting other elements into a structure from the Materials Project or the Crystallography Open Database and relaxing it with the learned potential PET-OMat"}, "defect_in_r²SCAN": {"supercell_vectors_Å": [[-3.886, -7.771, -5.493], [3.886, -7.771, 5.493], [-7.771, 3.886, 5.493]], "the_16_nearest_atoms_from_the_guest_by_charge_Å": {"+1": [["Si", 0.0, 2.07, 1.5], ["Si", 0.0, -2.07, 1.5], ["Si", -2.08, 0.0, -1.5], ["Si", 2.08, 0.0, -1.5], ["Ge", 0.0, -3.91, -0.01], ["Ge", 0.0, 3.91, -0.01], ["Si", 1.95, -1.97, -2.77], ["Ge", 3.92, 0.0, 0.03], ["Si", 1.95, 1.97, -2.77], ["Ge", -3.92, -0.01, 0.01], ["Si", 1.97, -1.95, 2.78], ["Si", -1.96, 1.97, -2.77], ["Si", -1.95, -1.97, -2.77], ["Si", 1.97, 1.95, 2.78], ["Si", -1.98, -1.95, 2.78], ["Si", -1.98, 1.95, 2.78]]}}}, "notes": {"on all the methods": ["Charges from +1 to −1 were calculated, in a supercell of 48 atoms whose images lie 10.3 Å apart. There, at one mean-value k-point, away from Γ, VASP relaxed twelve defect structures with PBEsol, and then, with r²SCAN, the best at each charge that the defect held. A relaxation stops, often at its first step in the second functional, once it is predicted to gain under 4 meV more in the first or 8 meV in the second (16 after its first step), and that gain is counted. One that runs out of steps may have up to 50 meV left. The size correction (after Kumagai and Oba) uses a static permittivity of 12.4. Of the structures in PBEsol, 4 began from random distortions, at a charge of +1. Where PBEsol left other forms near the best there, the lowest few were relaxed in r²SCAN too. That stage found no clearly lower state that is counted.", "At a charge of +1, it has 4 Si at 2.56 Å, where Ge had 4 Si at 2.39 Å.", "At a charge of −1 the extra electrons spread widely from each of the search's usual starting structures that settled in PBEsol, whose conduction band lies too low. So three distorted starting structures were relaxed again at a k-point where that band lies 0.15 eV higher. None gave a settled structure with those electrons localised in the gap. A DX centre isn't ruled out.", "Only the nearest neighbours are listed, so longer bonds may be left out.", "Every value leaves out spin–orbit coupling, which in r²SCAN narrows the host's gap by 0.04 eV (7%).", "The host was relaxed with its symmetry kept. On a coarser k-mesh that both codes took, VASP's gap with the supercell's PAW files differs from our DFT code's in HSE06 by +0.010 eV (+1.1%), and in DD-RSH-CAM by +0.031 eV (+3.5%).", "DD-RSH-CAM's share of exact exchange comes from the electronic permittivity in r²SCAN, and wasn't made self-consistent. Fitted to the screening in the random-phase approximation on r²SCAN's bands, its inverse range is 1.23 Å⁻¹.", "The search can still miss a lower structure. In 91 settled defects of a random sample, twelve further random starting structures at each charge that they held lowered the least energy at some Fermi level by over 0.1 eV in 11, in r²SCAN's first supercell. The median of those falls was 0.4 eV (17% of the gap), and the largest 1.9 eV. Counting unstable charges too, 27 of 424 states fell by over 0.1 eV. This record's values include no such further random structures.", "To scale any error here, 0.1 eV is 11% of this crystal's gap in HSE06. The tests and other runs of ours that the methods' notes cite mostly used earlier builds of the programs."], "on r²SCAN": ["Aligned by the mean electrostatic potential, HSE06's valence-band top lies 0.23 eV below r²SCAN's, and its conduction-band bottom 0.12 eV above r²SCAN's, whose gap is 0.57 eV with the supercell's settings. Unless it is said below, a deep level stays put while those edges move, so its depth changes by that edge's shift.", "With r²SCAN, VASP also relaxed the states that are stable or nearly so in a larger supercell, of 96 atoms whose images lie 13.5 Å apart, and corrected them likewise. That changed their energies by −0.01 eV at +1. In that cell they and the perfect crystal were last relaxed with four k-points in place of one, which by itself changed their energies by up to 0.01 eV. The results include those changes, while the structures are the first cell's. Any other charge takes the change of the nearest one that was repeated. Counting from the valence-band top, the first cell alone gave (+1/0) shallow, about 0.029 eV from the conduction-band bottom by a hydrogen-like model.", "The level (+1/0) is shallow: no deeper state of its electron was found by a search that began in PBEsol, and a hydrogen-like model with a calculated band mass of 0.33 free-electron masses binds it by roughly 0.029 eV.", "These energies put the crystal 8 meV per atom above its competing phases of other formulas, which is within the functional's error, so it is taken as level with them, which narrows the chemical potentials' range or fixes them.", "The chemical potentials rest on energies at 0 K in r²SCAN, by our DFT code, of the elements, the host and any competing phases, each relaxed within its symmetry and searched for lower magnetic states in small cells. Those phases were picked from lists of known and predicted crystals by earlier calculations and learned potentials' estimates, so one may have been missed. Unmeasured cells that seem to be only the host with a little of the guest weren't counted."], "on HSE06": ["Our DFT code then relaxed the perfect cell and two of the defect's structures in HSE06, on the same lattice. The perfect cell's atoms hardly moved. The valence-band top and the gap of 0.91 eV are HSE06's by our DFT code for the crystal's own cell, whose atoms were relaxed likewise, but on a k-mesh and with its symmetry kept. That narrowed the gap by 0.01 eV.", "At each structure's end our DFT code searched for a lower electronic state, with the net spin free. The atoms were held in that search, so it can miss a state that is lower only once they have moved. For the states that count it found none more than 0.03 eV lower.", "With r²SCAN, VASP also relaxed the states that are stable or nearly so in a larger supercell, of 96 atoms whose images lie 13.5 Å apart, and corrected them likewise. That changed their energies by −0.01 eV at +1. In that cell they and the perfect crystal were last relaxed with four k-points in place of one, which by itself changed their energies by up to 0.01 eV. HSE06 wasn't run in that cell, and its energies at those charges are given the same changes. Any other charge takes the change of the nearest one that was repeated.", "As the Fermi level rises through the gap, the defect's charge goes from +1 to 0. (+1/0) is shallow: no deeper state of its electron was found, and a hydrogen-like model with a calculated band mass of 0.33 free-electron masses binds it by roughly 0.029 eV. No negative state was found to be stable in the gap.", "Counting from the valence-band top, the study from r²SCAN's energies, in HSE06's gap of 0.92 eV on r²SCAN's structure, has (+1/0) shallow, about 0.029 eV from the conduction-band bottom by a hydrogen-like model.", "In HSE06 some of the charge is in a band at a charge of 0, so that state is left out.", "The defect's own relaxation in HSE06 gained 0.00 eV at +1.", "These further numbers aren't settled. A state at a charge of 0 isn't counted, since some of the charge is in a band. If it is counted, then by HSE06's own states, at +1 and 0, (+1/0) lies 0.19 eV inside the conduction band. The energy of so spread an electron depends on the cell. At its one k-point, the perfect crystal's lowest empty level lies 0.60 eV above the conduction-band bottom, and the electron gains up to 0.13 eV by exchange with itself.", "A shallow level's depth isn't the hybrid's own, since the model takes the mass and permittivity that the study in r²SCAN used."], "on DD-RSH-CAM": ["Our DFT code then relaxed the perfect cell and two of the defect's structures in DD-RSH-CAM, on the same lattice. The perfect cell's atoms hardly moved. The valence-band top and the gap of 0.86 eV are DD-RSH-CAM's by our DFT code for the crystal's own cell, whose atoms were relaxed likewise, but on a k-mesh and with its symmetry kept. That narrowed the gap by 0.03 eV. DD-RSH-CAM's share of exact exchange falls from 100% at short range to 8% at long range, which is the inverse of the crystal's electronic permittivity, and is half way between at 0.4 Å.", "At each structure's end our DFT code searched for a lower electronic state, with the net spin free. The atoms were held in that search, so it can miss a state that is lower only once they have moved. For the states that count it found none more than 0.03 eV lower.", "With r²SCAN, VASP also relaxed the states that are stable or nearly so in a larger supercell, of 96 atoms whose images lie 13.5 Å apart, and corrected them likewise. That changed their energies by −0.01 eV at +1. In that cell they and the perfect crystal were last relaxed with four k-points in place of one, which by itself changed their energies by up to 0.01 eV. DD-RSH-CAM wasn't run in that cell, and its energies at those charges are given the same changes. Any other charge takes the change of the nearest one that was repeated.", "As the Fermi level rises through the gap, the defect's charge goes from +1 to 0. (+1/0) is shallow: no deeper state of its electron was found, and a hydrogen-like model with a calculated band mass of 0.33 free-electron masses binds it by roughly 0.029 eV. No negative state was found to be stable in the gap.", "Counting from the valence-band top, the study from r²SCAN's energies, in HSE06's gap of 0.9 eV, has (+1/0) shallow, about 0.029 eV from the conduction-band bottom by a hydrogen-like model.", "In DD-RSH-CAM some of the charge is in a band at a charge of 0, so that state is left out.", "The defect's own relaxation in DD-RSH-CAM gained 0.00 eV at +1.", "These further numbers aren't settled. A state at a charge of 0 isn't counted, since some of the charge is in a band. If it is counted, then by DD-RSH-CAM's own states, at +1 and 0, (+1/0) lies 0.14 eV inside the conduction band. The energy of so spread an electron depends on the cell. At its one k-point, the perfect crystal's lowest empty level lies 0.57 eV above the conduction-band bottom, and the electron gains up to 0.16 eV by exchange with itself.", "A shallow level's depth isn't the hybrid's own, since the model takes the mass and permittivity that the study in r²SCAN used."]}, "run_times": ["HSE06 single point, with a search for lower states, in our DFT code (48 atoms): 65 s on 8 vCPUs (AMD EPYC).", "HSE06 relaxation, with a search for lower states, in our DFT code, 3 runs (48 atoms): 29 to 204 s each on 8 vCPUs (AMD EPYC, Intel Xeon).", "HSE06 band edges of the host in our DFT code (4 atoms): 4 s on 16 vCPUs (AMD EPYC).", "HSE06 relaxation of the host's own cell in our DFT code (4 atoms): 11 s on 8 vCPUs (Intel Xeon).", "HSE06 band edges of the host in our DFT code (4 atoms): 14 s on 8 vCPUs (Intel Xeon).", "DD-RSH-CAM single point, with a search for lower states, in our DFT code (48 atoms): 68 s on 8 vCPUs (AMD EPYC).", "DD-RSH-CAM relaxation, with a search for lower states, in our DFT code, 3 runs (48 atoms): 33 to 158 s each on 8 vCPUs (AMD EPYC, Intel Xeon).", "DD-RSH-CAM band edges of the host in our DFT code (4 atoms): 4 s on 16 vCPUs (AMD EPYC).", "DD-RSH-CAM relaxation of the host's own cell in our DFT code (4 atoms): 11 s on 8 vCPUs (AMD EPYC).", "DD-RSH-CAM band edges of the host in our DFT code (4 atoms): 12 s on 8 vCPUs (Intel Xeon).", "HSE06 single point of a reference in our DFT code, 2 runs (2 atoms): 16 to 18 s each on 8 vCPUs (AMD EPYC).", "r²SCAN single point, with a search for lower states, in our DFT code, 2 runs (48 atoms): 25 to 27 s each on 8 vCPUs (AMD EPYC).", "r²SCAN single point of a reference in our DFT code, 2 runs (2 atoms): 4 to 6 s each on 8 vCPUs (AMD EPYC, Intel Xeon)."]}